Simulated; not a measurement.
{"formula": "SrWO4", "space_group": "I4_1/a", "property": "point defect", "of": {"defect": "W on Sr's site"}, "method": {"name": "HSE06 supercell at one k-point, with the atoms held where r²SCAN left them after a search in PBEsol, and corrected for its size", "program": "VASP 6.6.1, with our DFT code for the band gap and the permittivities, and pydefect 0.10.1 for the correction", "known_error": "This sort of defect wasn't checked systematically, but donors' levels deeper than 0.1 eV were 0.3 eV from measured ones on average, and anion vacancies' 0.5 eV."}, "notes": ["Charges from +4 to −2 were calculated, in a supercell of 60 atoms whose images lie 10.5 Å apart. There, at one k-point, VASP relaxed 31 defect structures with PBEsol, and then, with r²SCAN, the best at each charge that the defect held. A relaxation stops, often at its first step in the second functional, once it is predicted to gain under 4 meV more in the first or 8 meV in the second, and that gain is counted. One that runs out of steps may have up to 50 meV left. The size correction (after Kumagai and Oba) uses a static permittivity of 7.6 to 9.2 by axis.", "Where W has a partly filled d or f shell, its levels are less sure, since its structures and spins are r²SCAN's, and a hybrid too can misplace such a shell.", "Each charge's spin was chosen in PBEsol, at a k-point that splits degenerate levels, so a higher one may be the true one. Places off the site weren't searched at a charge of +4, and so small an ion may lie lower at one. Only the nearest neighbours are listed, so longer bonds may be left out.", "The remaining notes are on the crystal's structure and ground state.", "In a wide-gap oxide of Ti, V, Nb, Ta, Mo or W, the gap in r²SCAN is typically 0 to 15% below the measured edge of absorption, by our tests."], "caution": "Some of these results are doubtful; see the notes after them.", "values": {"host_band_gap_eV": 6.05, "stable_charges": null, "transition_levels": [{"charges": "+4/+3", "above_valence_band_eV": 1.33, "below_conduction_band_eV": 4.72}, {"charges": "+3/+2", "above_valence_band_eV": 2.56, "below_conduction_band_eV": 3.49}, {"charges": "+2/+1", "above_valence_band_eV": 3.1, "below_conduction_band_eV": 2.95}, {"charges": "+1/-1", "above_valence_band_eV": null, "below_conduction_band_eV": null}, {"charges": "-1/-2", "above_valence_band_eV": 5.6, "below_conduction_band_eV": 0.45}]}, "structure": {"origin_choice": 2, "cell": {"a": 5.431, "c": 11.936}, "sites": [["Sr", "4a", 0, 0.25, 0.125], ["W", "4b", 0, 0.25, 0.625], ["O", "16f", 0.1411, 0.015, 0.7076]], "relaxed_in": "r²SCAN", "starting_structure": "a calculated one from the Materials Project"}, "ground_state": {"method": "r²SCAN", "program": "our DFT code", "energy_above_hull_meV_per_atom": 0, "magnetic_order": "none"}, "notes_on_the_results": {"notes": ["VASP then ran HSE06 on seven of the defect's structures and on the perfect cell, with the atoms held. Those are the states that were stable in r²SCAN or might become so, and the hybrid hasn't tested any other charge. The valence-band top is the perfect cell's highest level, moved by r²SCAN's step from its k-point to the true top, and the gap of 6.0 eV is HSE06's by our DFT code. These values leave out spin–orbit coupling, which narrows the ground state's gap by 0.05 eV.", "The study in r²SCAN has these doubts. The closed shell at a charge of 0 came out unstable beside a stable open one, from whose structure it wasn't started. So a lower form or spin of it may have been missed, and its energy and levels aren't settled. The hybrid ran only on its structures, so a level beside a charge of 0 isn't settled here either.", "As the Fermi level rises through the gap, the defect's charge seems to go from +4 to +3, then +2, then +1, then −1, then −2. (+4/+3) lies 1.33 eV above the valence-band top and 4.72 eV below the conduction-band bottom. (+3/+2) lies 2.56 eV above the valence-band top and 3.49 eV below the conduction-band bottom. (+2/+1) lies 3.10 eV above the valence-band top and 2.95 eV below the conduction-band bottom. (+1/−1) isn't settled, and came out 4.48 eV above the valence-band top and 1.57 eV below the conduction-band bottom. It takes more than one electron at once (negative U), and there the charge 0 lies 0.26 eV higher. (−1/−2) lies 5.60 eV above the valence-band top and 0.45 eV below the conduction-band bottom.", "Counting from the valence-band top, the study from r²SCAN's energies, in the same gap, has (+4/+3) at 1.52 eV; (+3/+2) at 2.58 eV; (+2/+1) at 3.27 eV; (+1/−1) at 4.42 eV; (−1/−2) at 5.47 eV. Not all of that study's levels are settled.", "At a charge of +4, it has 8 O at 1.98 to 2.19 Å, where Sr had 8 O at 2.58 to 2.62 Å. At a charge of +3, with one unpaired electron and 91% of the atoms' spin on one W, it has 8 O at 2.08 to 2.20 Å, where Sr had 8 O at 2.58 to 2.62 Å. At a charge of +2, with two unpaired electrons and 89% of the atoms' spin on one W, it has 8 O at 2.12 to 2.31 Å, where Sr had 8 O at 2.58 to 2.62 Å. At a charge of +1, with three unpaired electrons and 89% of the atoms' spin on one W, it has 6 O at 2.12 to 2.22 Å, where Sr had 8 O at 2.58 to 2.62 Å, and lies 0.4 Å off the site. At a charge of −1, with one unpaired electron and 80% of the atoms' spin on one W, it has 4 O at 1.93 to 2.16 Å, where Sr had 8 O at 2.58 to 2.62 Å, and lies 1.4 Å off the site.", "In the study in r²SCAN, the last electron at a charge of −2 is bound hardly more deeply, if at all, than one that traps itself in the perfect crystal, which gains 0.86 eV with its self-interaction avoided. So it may belong or pass to the host, and that charge may not be stable. In such a compound of W, HSE06's gap may be too wide as well as too narrow, and the levels' depths err with it."]}, "run_times": {"this_property": ["Our DFT code, r²SCAN single point (12 atoms, 75 k-points): 4 s on 4 vCPUs (AMD EPYC).", "Our DFT code, HSE06 single point with band energies (12 atoms, 32 k-points, bands at 1 k-point): 25 s on 16 vCPUs (AMD EPYC).", "Our DFT code, r²SCAN single point with band energies (12 atoms, 128 k-points, bands at 4 k-points): 10 s on 4 vCPUs (Intel Xeon).", "Our DFT code, r²SCAN DFPT Γ-point phonons, permittivity and Born charges with their ground state (12 atoms, 75 k-points): 3.2 min on 16 vCPUs (AMD EPYC).", "pydefect, finite-size charge corrections, 37 runs: 2 to 3 s each on 4 vCPUs (AMD EPYC), summing to 81 s.", "Its runs, timed or not, include those on the perfect crystal, and the semilocal search for the defect's structures."]}}